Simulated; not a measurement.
{"formula": "Ba3NiC4", "space_group": "C2/m", "property": "electric field gradients and quadrupole couplings", "method": {"name": "r²SCAN", "program": "our DFT code", "known_error": "In our tests on 74 crystals, 83 quadrupole couplings of various elements lay typically 10% from the measured ones, and within 25% four times in five, though small ones can be far off."}, "notes": ["The gradients are for atoms at rest. Vzz is the tensor's principal value of largest size. A coupling is the size of eQVzz/h, for the isotope's tabulated quadrupole moment Q (Stone, IAEA, INDC(NDS)-0833, 2021). A site's number counts its element's sites in the structure's order.", "The gradient at Ni is less sure than the known error says. In our repeats of gradients over 0.3 × 10²¹ V/m² that passed our other checks, our DFT code's and VASP's sizes differed by over a quarter at 17 of 48 sites of Ni and 12 of 44 of Ir, against 4% of all others."], "caution": "Some of these results are doubtful; see the notes after them.", "values": {"sites": {"Ba1": {"Vzz_1e21_V_per_m2": 28.0, "asymmetry": 0.16, "Vzz_axis": "at 82° to its shortest bond (to C)", "isotope": "137Ba", "quadrupole_coupling_size_MHz": 160, "highest_NQR_line_MHz": 80.4}, "Ba2": {"Vzz_1e21_V_per_m2": -7.65, "asymmetry": 0.77, "Vzz_axis": "at 45° to its shortest bond (to C)", "isotope": "137Ba", "quadrupole_coupling_size_MHz": 43.7, "highest_NQR_line_MHz": 23.9}, "Ni": {"Vzz_1e21_V_per_m2": -7.1, "asymmetry": 0.04, "isotope": "61Ni", "quadrupole_coupling_size_MHz": 27.8, "highest_NQR_line_MHz": 13.9}, "C1": {"Vzz_1e21_V_per_m2": -4.96, "asymmetry": 0.01}, "C2": {"Vzz_1e21_V_per_m2": -5.07, "asymmetry": 0.0}}}, "structure": {"cell": {"a": 16.906, "b": 4.091, "c": 4.941, "beta": 99.44}, "sites": [["Ba", "2a", 0, 0, 0], ["Ba", "4i", 0.1722, 0, 0.717], ["Ni", "2d", 0, 0.5, 0.5], ["C", "4i", 0.3475, 0, 0.7716], ["C", "4i", 0.4097, 0, 0.6498]], "relaxed_in": "r²SCAN", "starting_structure": "a calculated one from the Alexandria database"}, "ground_state": {"method": "r²SCAN", "program": "our DFT code", "energy_above_hull_meV_per_atom": 19, "magnetic_order": "none"}, "notes_on_the_results": {"notes": ["At Ni, C1 and C2, a coarser mesh of k-points may change the gradient by up to a quarter, or by 0.04 × 10²¹ V/m² where it is small."]}, "run_times": {"this_property": ["Our DFT code, r²SCAN single point with electric field gradients, 2 runs (8 atoms): 16 s (1,188 k-points) and 25 s (2,496 k-points) on 16 vCPUs (AMD EPYC)."]}}